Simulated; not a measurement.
{"material": "amorphous Si₆₈B₃₂ oxide", "family": "silicate glasses and oxynitrides", "design": {"base": "Si", "second": "B", "second_percent": 32, "third": null, "third_percent": 0, "fourth": null, "fourth_percent": 0, "nitrogen": 0}, "nominal_atomic_percent": {"B": 11.27, "O": 64.79, "Si": 23.94}, "method": "The learned potential PET-MAD-S 1.6 cooled 6 melts of about 100 atoms (starting temperature 4200 to 4500 K) at 120 K/ps, with its pressure corrected to DFT's, to 45% of their starting temperature, and then to 300 K in a few ps. r²SCAN+rVV10 then relaxed each glass's atoms and volume at 0 K. Springs kept the hot anions from pairing. So fast a quench leaves more disorder than a real glass has, and the composition may really crystallise or unmix. VASP then calculated the cells in r²SCAN+rVV10 at one k-point, without spin. A cell counts as relaxed if no force is over 0.15 eV/Å. A learned potential proposes how the ions follow a strain or a field, and directions in which it slides are pinned. That can leave one cell's modulus a fifth too high. The moduli are Voigt's averages, an upper bound. Neighbours are counted within 1.32 times the cation's usual distance to its three nearest anions, and their means are over the cations. The mean bond length averages each kind of bond's median. The formation energy is from the elements' crystals and molecules, whose runs had their own cutoff and k-meshes, with no correction. The electrons' responses are plain r²SCAN's. The spectrum is of independent electrons on a finer mesh, with the empty bands raised by HSE06's shift. Tauc's line is fitted where α is 30,000 to 200,000 per cm, and no gap is given where it ends well below the cells' lowest transitions. The index is at 633 nm, from ε∞ in a finite field, with that spectrum's dispersion.", "check_against_measurements": {"summary": "Against measurements on dense films and bulk glasses of oxides and oxynitrides, this method's mean error, and its root-mean-square error in a change, were: density 1% low and 5% (45 cases); Young's modulus 18% low and 21% (29 cases); index 1% high and 3% (34 cases); dielectric constant κ 3% low and 37% (76 cases); Tauc gap 13% low and 23% (31 cases, and 1 with no value). Over amorphous materials of all sorts, they were 1% high and 2% for 50 bond lengths, and 1% high and 13% for 53 coordination numbers. No formation energy or thermal conductivity was compared.", "properties": {"density": {"bar": "met", "least_change_taken_as_resolved": "12%"}, "Young's modulus": {"bar": "missed, with an error in a change of 21% (23% among films), against a bar of 11% and 64% for predicting no change", "least_change_taken_as_resolved": "26%"}, "refractive index": {"bar": "missed, with an error in a change of 4.1% among films, against a bar of 3.5% and 19% for predicting no change", "least_change_taken_as_resolved": "7%"}, "dielectric constant κ": {"bar": "missed, with an error in a change of 37% (45% among films), against a bar of 15% and 90% for predicting no change", "least_change_taken_as_resolved": "57%"}, "Tauc gap": {"bar": "missed, with an error in a change of 23%, against a bar of 9% and 39% for predicting no change", "least_change_taken_as_resolved": "26%"}, "mean bond length": {"bar": "missed, with an error in a change of 2.7% among films, against a bar of 2% and 22% for predicting no change", "least_change_taken_as_resolved": "4%"}, "mean coordination number": {"bar": "missed, with an error in a change of 13% (15% among films), against a bar of 10% and 69% for predicting no change", "least_change_taken_as_resolved": "17%"}}}, "density_g_per_cm3": {"mean": 2.133, "standard_error": 0.032, "cells": 6}, "youngs_modulus_gpa": {"mean": 51.257, "standard_error": 2.807, "cells": 6}, "refractive_index": {"mean": 1.46, "standard_error": 0.01, "cells": 4}, "static_dielectric_constant": {"mean": 3.588, "standard_error": 0.098, "cells": 4}, "tauc_gap_ev": {"mean": 8.263, "standard_error": 0.087, "cells": 4}, "mean_coordination": {"mean": 3.675, "standard_error": 0.011, "cells": 6}, "mean_bond_length_angstrom": {"mean": 1.554, "standard_error": 0.002, "cells": 6}, "formation_energy_ev_per_atom": {"mean": -2.835, "standard_error": 0.01, "cells": 6}, "reuss_lower_bound_on_youngs_modulus_gpa": 41.851, "neighbours": {"B": {"O": {"number": 2.985, "median_distance_angstrom": 1.368}}, "O": {"B": {"number": 0.521, "median_distance_angstrom": 1.368}, "Si": {"number": 1.477, "median_distance_angstrom": 1.62}}, "Si": {"O": {"number": 4.0, "median_distance_angstrom": 1.62}}}, "spectrum": {"note": "Near and below the gap it includes the defect states that so fast a quench leaves.", "photon_energy_ev": [7.3, 7.8, 8.3, 8.8, 9.3, 9.8, 10.3, 10.8, 11.3], "epsilon_2": [0.0, 0.007, 0.037, 0.151, 0.457, 0.928, 1.312, 1.48, 1.685]}, "notes_on_the_results": {"remarks": ["HSE06's highest filled and lowest empty levels at Γ, which may be a defect's, lie 6.74, 7.23, 7.37, 7.38 eV apart in the cells. It puts the six levels on each side of the gap 1.14 eV further apart, on average, than r²SCAN does.", "Tauc's line is fitted to the cells' mean r²SCAN spectrum of independent electrons, raised by that much, where α is 30,000 to 200,000 cm⁻¹. α first reaches 10,000 cm⁻¹ at 8.35 eV and 100,000 cm⁻¹ at 9.25 eV.", "The cells' own indices are 1.478, 1.447, 1.439, 1.474, and those cells' mean density is 2.119 g/cm³."]}, "run_times": ["melt and quench on the learned potential PET-MAD-S 1.6, 6 runs (97 to 102 atoms): 2,838 to 7,536 s each on 4 vCPUs (AMD EPYC, Intel Xeon).", "r²SCAN+rVV10 relaxation in VASP, 6 runs (97 to 102 atoms): 224 to 1,117 s each on 16 vCPUs (AMD EPYC, Intel Xeon).", "r²SCAN response to a field in VASP, 4 runs (97 to 102 atoms): 716 to 1,279 s each on 16 vCPUs (AMD EPYC, Intel Xeon).", "r²SCAN+rVV10 force constants in VASP, 4 runs (97 to 102 atoms): 377 to 779 s each on 16 vCPUs (AMD EPYC, Intel Xeon).", "r²SCAN+rVV10 elastic constants in VASP, 6 runs (97 to 102 atoms): 709 to 1,104 s each on 16 vCPUs (AMD EPYC, Intel Xeon).", "HSE06 levels in VASP, 4 runs (97 to 102 atoms): 144 to 156 s each on 16 vCPUs (AMD EPYC, Intel Xeon).", "r²SCAN optical spectrum in VASP, 4 runs (97 to 102 atoms): 311 to 654 s each on 16 vCPUs (AMD EPYC, Intel Xeon).", "r²SCAN response to a field in VASP (again, by damped steps, as the Born charges had missed their sum rule) (102 atoms): 1,024 s on 16 vCPUs (Intel Xeon)."]}